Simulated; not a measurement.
{"title": "A matched pair for the selective deposition of Mo: Mo(cht)(CO)₃, with Si(nPr)(OMe)₃ as the inhibitor, on Mo(110) and on SiO₂", "precursor": "Mo(cht)(CO)₃ [tricarbonyl(cycloheptatriene)molybdenum]", "inhibitor": "Si(nPr)(OMe)₃ [trimethoxy(propyl)silane]", "co-reactant": "H₂ [hydrogen]", "series": ["Selective deposition: each precursor, after Si(nPr)(OMe)₃ [trimethoxy(propyl)silane], on two surfaces. The first is bare Mo(110), and the second is amorphous SiO₂ with 4.1 OH per nm²", "Selective deposition: Mo(cht)(CO)₃ [tricarbonyl(cycloheptatriene)molybdenum], after each inhibitor, on two surfaces. The first is bare Mo(110), and the second is amorphous SiO₂ with 4.1 OH per nm²"], "method": "Plane-wave PAW DFT, on periodic slabs. Learned potentials quenched any glass and proposed the poses and paths, and r²SCAN+rVV10 refined the lowest, so it gives the structures, bond lengths and charges. The other functionals' energies are single points on those structures, with hybrids only where the slab has a gap. A lower pose or path may exist, and only a few sorts of first reaction were searched. On a layer those were up to three sorts at what is left of the surface, and one attack on the inhibitor.", "known_errors": "Such calculations failed our test of whether they predict a measured selectivity. A kinetic rule, which we fixed beforehand, turned their energies into a call of growth on one surface, on the other, or with no selectivity. It was right for 22 of 50 published cases (44%), where always saying “no selectivity” is right for 25. Of the 25 selective cases it got 6 and had 3 backwards, and it called 9 of the other 25 selective. Where all the functionals agreed it was right for 19 of 38. On 24 further cases it got 11, as does that same guess. This tests the slabs, the energies and that rule together, and says nothing of any one energy's accuracy. The simpler comparisons of rates that are given here weren't tested themselves, and neither they nor the methods' agreement should be read as a forecast of whether or where a film grows. Each surface is one small, ideal patch, which is taken to stay as it is. A rate is that of the most reactive site that was found, however scarce, so a face with few such sites can seem as reactive as one with many. Steps, grain boundaries, dirt, later reactions, the precursor's decomposition in the gas and the growth of nuclei are left out, so a ratio of first steps' rates isn't a film's selectivity. This method's transition states missed our check against measurements: r²SCAN+rVV10 put 18 of 19, mostly of small molecules on silicon and metals, lower against the gas than experiments do, and was off by 0.38 eV on average (76% of their mean size, or 3.7 decades in a rate at 250 °C), and rev-vdW-DF2 by 0.30 eV (59%). A second check judged r²SCAN+rVV10's mean errors by pass marks that we fixed beforehand. Its measurements are mostly of small molecules, and its desorptions mostly of weakly bound ones, near 200 K. The 55 free-energy barriers to desorption from metals were 22% off, mostly too high, which passes, but is no better than guessing one value for all (rev-vdW-DF2 was 30% off, mostly too low, and misses). Without Au and Ag r²SCAN+rVV10's error is 32%, which would miss. The 31 on bare oxides and graphite were 18% off, which passes (rev-vdW-DF2 was 29% off, and misses). The 20 prefactors of desorption were 1.5 decades off, mostly too high, which only just passes, but is no better than guessing one value for all. The 16 free-energy barriers to a first reaction on metals were 26% off, mostly too low, which misses (rev-vdW-DF2 was 26% off, mostly too low, and misses). The 14 free-energy barriers to a layer's decomposition on metals were 51% off, mostly too high, which misses, and is no better than guessing one value for all (rev-vdW-DF2 was 50% off, and misses). The worst was four times too high, in a perfect layer that left its fragments no free site, and 3 more layers gave no value. The 10 chances that a precursor reacts at a collision were 4.2 decades off, too high in 8, which misses, and is no better than guessing one value for all (rev-vdW-DF2 was 4.0 decades off, too high in 8, and misses). About half of those references are our estimates from the dose that saturates a face, whereas the calculation is for its best site. The 12 chances that H₂ or CH₄ reacts at a collision with a metal were 1.6 decades off, too high in 12, which passes (rev-vdW-DF2 was 1.0 decades off, too high in 10, and passes). The 43 full layers' densities were 27% off, which misses. On metals the outcome was right for 42 of 43 molecules that react on heating, and 18 of 27 that leave whole, which misses. Another 5 of its slowest cases hadn't ended. No rate was checked for a precursor of Mo, Ru or Hf, on a native oxide, or for any precursor on a layer. The SiO₂ slab isn't in its lowest form. The values here count from the slab as it was prepared, unless they say otherwise.", "definitions": "Energies are electronic ones, in eV, with no zero-point term. A binding energy, a top and a reaction energy count from the surface and the molecule apart, and are negative where they lie lower. A reaction's top is its highest saddle, or what stands in for one, and its products may lie higher still. Its barrier is that top above the whole molecule's bound state, as it's given. No barrier was searched between that state and the gas or a path's start, so the desorption barrier is taken as the binding's size. A reaction's values are those of the site where its path was followed, and its product may lie lower at another. A table of the fastest reaction's rates takes each method's own fastest at each temperature. But on a layer each reaction's way in from the gas was followed too, and gives the top where it's the harder step. A layer's loss counts from the intact layer, with any co-reactant apart. It's that of one of the better-held molecules, so a weaker one may go sooner, and the last ones later. A method that has no value for it is given r²SCAN+rVV10's in the fates. Those and the uptakes are a freshly dosed layer's, before any co-reactant. A star marks what is bound to the surface, and ·H a molecule or ligand that has taken up a hydrogen.", "rates": {"about": "Rates are by transition-state theory, from each named method's energies on r²SCAN+rVV10's structures, with a value for each temperature. The spread is the range of the methods' logarithms. rev-vdW-DF2 and optB88-vdW are close kin, so their agreement shows little. Gases are ideal, with their translation, rigid rotation, symmetry number and spin. Calculated vibrations are r²SCAN+rVV10's harmonic ones, of the whole molecule and of the surface's light atoms that it engages. A small imaginary one counts as real, and any under 50 cm⁻¹ is raised to that. Estimated vibrations come from a rule of ours, which turns a gas's rigid motions into soft vibrations and is fitted to calculated ones, so their prefactors are only typical ones. On 919 calculated states, most of them outside that fit, it misses the free energy's thermal part by 12% on average (about 13-fold in a rate at 280 °C), and by far more with bulky ligands, so it's shifted to match a like calculated state where there is one. For a bulky precursor that is bonded or reacting on an insulator's layer, that shift instead comes from fits of ours to how tightly its structure is held, made on about 4,000 calculated states. With each face left out in turn, they miss those states' thermal part by 5% on average (about threefold in a rate at 250 °C). They're less sure in the most crowded states, and at a top that is no saddle. On a conductor's layer the same fits are used, and are less sure, since they were made on insulators. They're corrected there by half of their mean miss on the clean face, for that precursor or else for others. Every site is taken to cover 0.2 nm², to match the calculated one, to ignore its neighbours and to trap each molecule that strikes it while it's empty. Desorption follows from that by detailed balance. “At once” marks a constant over kT/h, about 10¹³ s⁻¹, where this theory fails and no spread is given. A reaction's rate is how fast an unreacted site is converted for good, if that were its only reaction. A product can fall back until its by-product leaves, or until a further step uses it up, which is assumed to take a second. Only the time that a site spends unreacted is counted, so a rate can exceed that step's. A reaction with no barrier, whose product lies below the bound molecule, is taken straight from the gas, with no wait as that molecule, so its rate is an upper limit. A layer's group that leaves as a molecule counts as lost only once it's in the gas. An H atom that splits off an arriving molecule on a metal is assumed not to return. The rate includes the wait for a molecule, so it can't exceed the collisions, and methods that all reach that limit may still differ on the barrier. Tunnelling, other conformers and a weakly bound molecule's free gliding are left out, so the spread isn't the whole error. These are single steps on an ideal face, and not rates of growth.", "celsius": [150, 250, 350], "pressures_Pa": {"precursor": 10, "inhibitor": 100, "co-reactant": 100}}, "surfaces": {"Mo(110)": {"is": "bare Mo(110)", "work_function_eV": {"r²SCAN+rVV10": 4.74}}, "SiO₂": {"is": "amorphous SiO₂ with 4.1 OH per nm²", "note": "This is one patch of 1.5 nm² of one glass, whose sites differ from each other and from other patches'. It has strained small rings, and hollows about 5 Å deep.", "slab's_band_edges_from_the_vacuum_eV": {"r²SCAN+rVV10": {"highest_filled": -8.15, "lowest_empty": -1.93}, "HSE06-D3(BJ)": {"highest_filled": -9.09, "lowest_empty": -1.75}}}}, "precursor_on_the_clean_surfaces": {"Mo(110)": {"cell": "1.12 nm², 64 atoms before the gas, 3×3 k-points and 540 eV", "doubts": ["Some of these results are doubtful; see the notes after them."], "whole_molecule": {"held_by": "4 bonds between its Mo and the face's Mo, 10 bonds between its C and the face's Mo and 4 bonds between its O and the face's Mo", "shortest_distances_Å": {"its Mo to the face's Mo": 2.72, "its C to the face's Mo": 2.2, "its O to the face's Mo": 2.12}, "its_most_stretched_bond": "Mo–C, by 48%", "bader_charge_of_the_bound_molecule_e": -2.9, "binding_energy_eV": {"r²SCAN+rVV10": -5.95, "rev-vdW-DF2": -5.33, "optB88-vdW": -4.95, "spread": "1.00 eV (17%)"}, "vibrations": "calculated", "desorption": {"log10_prefactor_per_second_at_250_C": 20.7, "log10_rate_constant_per_second": {"r²SCAN+rVV10": [-52.1, -38.1, -28.7], "rev-vdW-DF2": [-44.7, -32.1, -23.7], "optB88-vdW": [-40.2, -28.5, -20.6], "spread": [11.9, 9.6, 8.1]}}}, "fastest_reaction_by_r²SCAN+rVV10_at_250_C": {"equation": "Mo(cht)(CO)₃ → Mo(cht)(CO)₂* + CO*", "doubts": ["Some of these results are doubtful; see the notes after them."], "sort": "scission of its Mo–CO bond", "lengths_at_its_top_Å": {"Mo–C, parting": 2.58}, "bader_charge_of_the_gas's_atoms_at_its_end_e": -3.26, "reaction_energy_eV": {"r²SCAN+rVV10": -6.26, "rev-vdW-DF2": -5.57, "optB88-vdW": -5.29, "spread": "0.97 eV (15%)"}, "vibrations": "calculated", "log10_prefactor_per_second_at_250_C": 12.4, "notes_on_the_results": {"doubts": ["By r²SCAN+rVV10 at 250 °C its product mostly falls back, so its rate rests on the assumed further step, and would be higher if that is quicker, as when its parts move apart on the metal or one of them desorbs.", "One of its bonds parts where no saddle was located, so its saddle is that of another stage.", "Its reaction energy is that of a lower form of the product, to which no way was calculated."]}}, "notes_on_the_results": {"doubts": ["The bound molecule has a bond far longer than in the gas (Mo–C, by 48%), so it's only loosely called whole. Its binding, and the barriers that count from it, are those of a molecule that has already opened or partly come apart."]}}, "SiO₂": {"doubts": ["The loss of its triene wasn't among the sorts that were searched, and might be faster than any that is given."], "whole_molecule": {"held_by": "2 hydrogen bonds between its O and the face's H", "shortest_distances_Å": {"its O to the face's H": 1.8}, "its_most_stretched_bond": "Mo–C, by 3%", "bader_charge_of_the_bound_molecule_e": 0.03, "binding_energy_eV": {"r²SCAN+rVV10": -1.15, "rev-vdW-DF2": -1.04, "optB88-vdW": -1.39, "HSE06-D3(BJ)": -1.27, "ωB97M-V": -1.16, "spread": "0.35 eV (30%)"}, "vibrations": "calculated", "desorption": {"log10_prefactor_per_second_at_250_C": 19.2, "log10_rate_constant_per_second": {"r²SCAN+rVV10": [6.8, 9.2, 10.8], "rev-vdW-DF2": [8.1, 10.3, 11.7], "optB88-vdW": [4.0, 8.8], "HSE06-D3(BJ)": [5.3, 8.0, 9.8], "ωB97M-V": [6.7, 10.7]}}}, "fastest_reaction_by_r²SCAN+rVV10_at_250_C": {"equation": "O–H* + Mo(cht)(CO)₃ → O–Mo(CO)₃(cht·H)*", "doubts": ["Some of these results are doubtful; see the notes after them."], "sort": "addition of the face's O–H to its cht ligand and its Mo", "lengths_at_its_top_Å": {"O–H, parting": 1.39, "H–C, forming": 1.4, "Mo–O, forming": 3.32}, "bader_charge_of_the_gas's_atoms_at_its_end_e": 0.75, "reaction_energy_eV": {"r²SCAN+rVV10": -1.12, "rev-vdW-DF2": -1.01, "optB88-vdW": -1.33, "HSE06-D3(BJ)": -1.15, "ωB97M-V": -1.28, "spread": "0.32 eV (29%)"}, "vibrations": "calculated", "log10_prefactor_per_second_at_250_C": 13.8, "notes_on_the_results": {"doubts": ["By r²SCAN+rVV10 at 250 °C its product mostly falls back, so its rate rests on the assumed further step, and would be higher if that is quicker.", "A path with a saddle 0.14 eV lower was passed over, for its poorer product or its other stages."]}}, "other_reactions": [{"equation": "Mo(cht)(CO)₃ → Mo(cht)(CO)₂* + CO", "r²SCAN+rVV10": {"reaction_energy_with_the_by_product_in_the_gas_eV": 0.73}}]}}, "inhibitor_on_the_clean_surfaces": {"Mo(110)": {"cell": "1.12 nm², 64 atoms before the gas, 3×3 k-points and 540 eV", "doubts": ["Some of these results are doubtful; see the notes after them."], "whole_molecule": {"held_by": "2 bonds between its Si and the face's Mo and 4 bonds between its O and the face's Mo", "shortest_distances_Å": {"its Si to the face's Mo": 2.6, "its O to the face's Mo": 2.15}, "its_most_stretched_bond": "Si–O, by 22%", "bader_charge_of_the_bound_molecule_e": -0.93, "binding_energy_eV": {"r²SCAN+rVV10": -2.03, "rev-vdW-DF2": -1.76, "optB88-vdW": -1.78, "spread": "0.27 eV (13%)"}, "vibrations": "calculated", "desorption": {"log10_prefactor_per_second_at_250_C": 21.5, "log10_rate_constant_per_second": {"r²SCAN+rVV10": [-2.1, 2.4, 5.5], "rev-vdW-DF2": [1.1, 5.0, 7.6], "optB88-vdW": [0.9, 4.8, 7.5], "spread": [3.2, 2.6, 2.1]}}}, "fastest_reaction_by_r²SCAN+rVV10_at_250_C": {"equation": "Si(nPr)(OMe)₃ → Si(nPr)(OMe)₂* + OMe*", "doubts": ["Some of these results are doubtful; see the notes after them."], "sort": "scission of its Si–OMe bond", "lengths_at_its_top_Å": {"Si–O, parting": 2.57}, "bader_charge_of_the_gas's_atoms_at_its_end_e": -1.19, "reaction_energy_eV": {"r²SCAN+rVV10": -3.01, "rev-vdW-DF2": -2.73, "optB88-vdW": -2.78, "spread": "0.28 eV (9%)"}, "vibrations": "calculated", "notes_on_the_results": {"doubts": ["Another proposed path, which might be lower, came to nothing in DFT.", "Its reaction energy is that of a lower form of the product, to which no way was calculated."]}}, "other_reactions": [{"equation": "Si(nPr)(OMe)₃ → SiC₅H₁₃O₂* + CH₂O* + H*, in which further bonds part too", "doubts": ["Some of these results are doubtful; see the notes after them."], "r²SCAN+rVV10": {"reaction_energy_eV": -3.41}, "notes_on_the_results": {"doubts": ["Bonds other than its own changed too, and the energies include that.", "Its reaction energy is that of a lower form of the product, to which no way was calculated."]}}], "notes_on_the_results": {"doubts": ["The bound molecule has a bond far longer than in the gas (Si–O, by 22%), so it's only loosely called whole."]}}, "SiO₂": {"whole_molecule": {"held_by": "2 hydrogen bonds between its O and the face's H", "shortest_distances_Å": {"its O to the face's H": 1.68}, "bader_charge_of_the_bound_molecule_e": 0.07, "binding_energy_eV": {"r²SCAN+rVV10": -1.42, "rev-vdW-DF2": -1.36, "optB88-vdW": -1.7, "HSE06-D3(BJ)": -1.54, "ωB97M-V": -1.47, "spread": "0.34 eV (24%)"}, "vibrations": "calculated", "desorption": {"log10_prefactor_per_second_at_250_C": 20.5, "log10_rate_constant_per_second": {"r²SCAN+rVV10": [4.8, 9.9], "rev-vdW-DF2": [5.6, 8.5, 10.4], "optB88-vdW": [1.5, 5.2, 7.6], "HSE06-D3(BJ)": [3.4, 6.7, 8.9], "ωB97M-V": [4.3, 7.4, 9.5]}}}, "fastest_reaction_by_r²SCAN+rVV10_at_250_C": {"equation": "O–H* + Si(nPr)(OMe)₃ → O–Si(nPr)(OMe)₂* + MeOH", "sort": "exchange of its OMe with the face's O–H", "lengths_at_its_top_Å": {"O–H, parting": 1.36, "Si–O, parting": 1.78, "H–O, forming": 1.08, "Si–O, forming": 2.09}, "reaction_energy_with_the_by_product_in_the_gas_eV": {"r²SCAN+rVV10": -0.9, "rev-vdW-DF2": -0.85, "optB88-vdW": -1.02, "HSE06-D3(BJ)": -1.0, "ωB97M-V": -0.91, "spread": "0.17 eV (19%)"}, "desorption_barrier_of_the_by_product_eV": {"r²SCAN+rVV10": 0.4, "rev-vdW-DF2": 0.32, "optB88-vdW": 0.43, "HSE06-D3(BJ)": 0.33, "ωB97M-V": 0.39, "spread": "0.11 eV (27%)"}, "vibrations": "calculated", "log10_prefactor_per_second_at_250_C": 12.0}}}, "inhibitor_layers": {"Mo(110)": {"form": "a layer of SiC₅H₁₃O₂ and CH₂O from Si(nPr)(OMe)₃, held by Si–Mo and O–Mo bonds (Si(nPr)(OMe)₃ → SiC₅H₁₃O₂* + CH₂O* + ½ H₂)", "doubts": ["Some of these results are doubtful; see the notes after them."], "molecules_in_the_cell": 3, "molecules_per_nm2": 2.0, "height_Å": 6.0, "bonds_to_the_face_of_its_largest_fragment": {"Si–Mo": {"for_each_molecule": 1.0, "mean_Å": 2.5}, "O–Mo": {"for_each_molecule": 1.7, "mean_Å": 2.25}}, "share_of_the_face_hidden_from_above": 0.97, "widest_opening_from_above_Å": 0.8, "widest_opening_with_one_missing_Å": 4.0, "energy_of_adding_the_first_eV": {"r²SCAN+rVV10": -2.9, "rev-vdW-DF2": -2.66, "optB88-vdW": -2.62, "spread": "0.28 eV (10%)"}, "loss_by_heat": {"equation": "C₅H₁₃O₂Si* → C₃H₇* + C₂H₆O₂Si*", "doubts": ["Some of these results are doubtful; see the notes after them."], "reaction_energy_eV": {"r²SCAN+rVV10": 0.28, "rev-vdW-DF2": 0.32, "optB88-vdW": 0.47, "spread": "0.19 eV (68%)"}, "vibrations": "calculated and estimated", "log10_rate_of_crossing_its_top_per_molecule_per_second": {"r²SCAN+rVV10": [3.3, 5.1, 6.4], "rev-vdW-DF2": [3.5, 5.3, 6.6], "optB88-vdW": [2.2, 4.3, 5.7], "spread": [1.3, 1.0, 0.9]}, "notes_on_the_results": {"doubts": ["By r²SCAN+rVV10 at 250 °C its product mostly falls back, so its rate of crossing is an upper limit on its decomposing by this path.", "A stretch of its way has no located saddle, and a higher one may lie there.", "In C₅H₁₃O₂Si* → C₃H₇* + C₂H₆O₂Si* nothing was followed to the gas. Its products lie where the path ended, which may be far above their lowest places. So the molecule may decompose nearly as fast as it crosses that top.", "Its molecules also rest on the face by a fully bonded N, O or S. Scissions at that atom weren't searched, so the layer may go far sooner than this."]}}, "loss_by_H₂": {"equation": "C₅H₁₃O₂Si* + H₂ → C₅H₁₄O₂Si + H*", "doubts": ["An estimate of a top's vibrations is raised by 0.07 eV at 500 K, which is the median excess of the calculated ones in like losses.", "Some of these results are doubtful; see the notes after them."], "reaction_energy_with_the_by_product_in_the_gas_eV": {"r²SCAN+rVV10": 1.07, "rev-vdW-DF2": 1.0, "optB88-vdW": 1.25, "spread": "0.25 eV (23%)"}, "vibrations": "calculated and estimated", "log10_rate_per_molecule_per_second": {"r²SCAN+rVV10": [-9.4, -6.3, -4.6], "rev-vdW-DF2": [-8.6, -6.1, -4.5], "optB88-vdW": [-8.5, -6.0, -4.4], "spread": [0.9, 0.3, 0.2]}, "notes_on_the_results": {"doubts": ["Its top has no imaginary vibration among the atoms that were moved, so it's very flat, or needs more of the face to move.", "Its saddle is very loose, or another motion's.", "A path with a saddle 1.15 eV lower was passed over, for its poorer product or its other stages.", "The layer is crowded, in that its weakest molecule gains 1.0 eV less than a lone one in r²SCAN+rVV10. Any one molecule's loss can relieve that, so a fast loss may only thin the layer."]}}, "notes_on_the_results": {"doubts": ["A lone molecule's first product reacted further as DFT relaxed it, and the layer is of what it became. In a crowded layer that might not happen.", "The program warned of the cell with 4 molecules (density in vacuum)."]}}, "SiO₂": {"form": "a layer of SiC₅H₁₃O₂ from Si(nPr)(OMe)₃, held by Si–O bonds, in place of some of the face's H (Si(nPr)(OMe)₃ + H* → SiC₅H₁₃O₂* + CH₄O)", "molecules_in_the_cell": 4, "molecules_per_nm2": 2.8, "height_Å": 4.7, "bonds_to_the_face": {"Si–O": {"for_each_molecule": 1.0, "mean_Å": 1.64}}, "hydrogen_bonds": {"the face's O–H to its O": {"for_each_molecule": 0.2, "mean_Å": 1.66}}, "share_of_the_face_hidden_from_above": 0.97, "widest_opening_from_above_Å": 0.7, "widest_opening_with_one_missing_Å": 4.2, "face's_protons_left_in_the_cell": {"O–H": 2}, "energy_of_adding_the_first_eV": {"r²SCAN+rVV10": -0.97, "rev-vdW-DF2": -0.94, "optB88-vdW": -1.12, "HSE06-D3(BJ)": -1.1, "ωB97M-V": -1.0, "spread": "0.18 eV (19%)"}, "loss_by_heat": {"equation": "C₅H₁₃O₂Si* + H* → C₃H₈ + C₂H₆O₂Si*", "doubts": ["The step C₅H₁₃O₂Si* + H* → C₃H₈ + C₂H₆O₂Si* uses up a cell's 2 remaining acidic H, so by itself it can take at most 2 of its 4 molecules, and only thins the layer.", "Some of these results are doubtful; see the notes after them."], "reaction_energy_with_the_by_product_in_the_gas_eV": {"r²SCAN+rVV10": -0.63, "rev-vdW-DF2": -0.66, "optB88-vdW": -0.49, "HSE06-D3(BJ)": -0.66, "ωB97M-V": -0.55, "spread": "0.17 eV (27%)"}, "vibrations": "calculated", "log10_rate_per_molecule_per_second": {"r²SCAN+rVV10": [-17.2, -11.5, -7.6], "rev-vdW-DF2": [-16.5, -10.9, -7.1], "optB88-vdW": [-17.7, -11.9, -8.0], "HSE06-D3(BJ)": [-17.9, -12.1, -8.1], "ωB97M-V": [-19.4, -13.3]}, "notes_on_the_results": {"doubts": ["A stretch of its way has no located saddle, and a higher one may lie there.", "The step C₅H₁₃O₃Si* + H* → C₅H₁₄O₃Si uses up a cell's 2 remaining acidic H, so by itself it can take at most 2 of its 4 molecules, and only thins the layer.", "The layer is crowded, in that its weakest molecule gains 0.3 eV less than a lone one in r²SCAN+rVV10. Any one molecule's loss can relieve that, so a fast loss may only thin the layer."]}}, "loss_by_H₂": {"equation": "C₅H₁₃O₂Si* + H₂ → C₅H₁₄O₂Si + H*", "doubts": ["Some of these results are doubtful; see the notes after them."], "reaction_energy_with_the_by_product_in_the_gas_eV": {"r²SCAN+rVV10": 2.1, "rev-vdW-DF2": 1.87, "optB88-vdW": 2.33, "HSE06-D3(BJ)": 1.99, "ωB97M-V": 2.19, "spread": "0.46 eV (22%)"}, "vibrations": "calculated", "log10_rate_per_molecule_per_second": {"r²SCAN+rVV10": [-28.0, -22.1, -18.1], "rev-vdW-DF2": [-27.4, -21.6, -17.6], "optB88-vdW": [-28.2, -22.2, -18.2], "HSE06-D3(BJ)": [-28.0, -22.1, -18.0], "ωB97M-V": [-29.0, -22.9, -18.7], "spread": [1.6, 1.3, 1.1]}, "notes_on_the_results": {"doubts": ["This is of H₂'s binding. No bound state of the whole molecule was found.", "The layer is crowded, in that its weakest molecule gains 0.3 eV less than a lone one in r²SCAN+rVV10. Any one molecule's loss can relieve that, so a fast loss may only thin the layer."]}}, "notes_on_the_results": {"doubts": ["By r²SCAN+rVV10 this form wouldn't be taken up in 100 s at 100 Pa and then stay for a second, between 100 and 300 °C, so the layer may not form."]}}}, "precursor_on_a_full_layer": {"Mo(110)": {"note": "These take the layer as given, though r²SCAN+rVV10 doesn't show it to stay at 150 or 250 or 350 °C.", "cell": "1.54 nm², with 163 atoms in the slab and its layer, 2×2 k-points and a cutoff of 540 eV", "not_searched": ["The products of scission of its Mo–CO bond didn't keep their bonds as DFT relaxed them."], "whole_molecule": {"held_by": "no bond or hydrogen bond, going by distances", "shortest_distances_Å": {"its H to an inhibitor's H": 2.08}, "height_of_its_Mo_above_the_undisturbed_layer's_highest_heavy_atom_Å": 1.6, "bader_charge_of_the_bound_molecule_e": -0.03, "binding_energy_eV": {"r²SCAN+rVV10": -0.78, "rev-vdW-DF2": -0.66, "optB88-vdW": -0.94, "spread": "0.28 eV (36%)"}, "vibrations": "estimated", "desorption": {"log10_prefactor_per_second_at_250_C": 17.9, "log10_rate_constant_per_second": {"r²SCAN+rVV10": [10.0, 11.5, 12.6], "rev-vdW-DF2": [11.4, 12.7, "at once"], "optB88-vdW": [8.1, 10.0, 11.3], "spread": [3.3, 2.7, null]}}}, "other_reactions": [{"equation": "[CH₂O]* + Mo(cht)(CO)₃ → [CH₂O]Mo(cht)(CO)₂* + CO, where the inhibitor's group is in square brackets", "r²SCAN+rVV10": {"reaction_energy_with_the_by_product_in_the_gas_eV": 2.45}, "notes_on_the_results": {"doubts": ["It rises to its products, with no saddle."]}}], "notes_on_the_results": {"doubts": ["The whole precursor binds more strongly once it has entered between the inhibitors, which is listed as a reaction."]}}, "SiO₂": {"note": "These take the layer as given, though r²SCAN+rVV10 doesn't show it to stay at 150 or 250 or 350 °C.", "whole_molecule": {"held_by": "no bond or hydrogen bond, going by distances", "shortest_distances_Å": {"its H to an inhibitor's O": 2.36}, "height_of_its_Mo_above_the_undisturbed_layer's_highest_heavy_atom_Å": 2.3, "bader_charge_of_the_bound_molecule_e": -0.01, "binding_energy_eV": {"r²SCAN+rVV10": -0.6, "rev-vdW-DF2": -0.55, "optB88-vdW": -0.79, "HSE06-D3(BJ)": -0.63, "ωB97M-V": -0.65, "spread": "0.24 eV (40%)"}, "vibrations": "estimated", "desorption": {"log10_rate_constant_per_second": {"r²SCAN+rVV10": [12.1, "at once", "at once"], "rev-vdW-DF2": [12.7, "at once", "at once"], "optB88-vdW": [9.8, 11.4, 12.4], "HSE06-D3(BJ)": [11.8, 13.0, "at once"], "ωB97M-V": [11.6, 12.8, "at once"], "spread": [2.9, null, null]}}}, "fastest_reaction_by_r²SCAN+rVV10_at_250_C": {"equation": "[C₅H₁₃O₂Si]* + Mo(cht)(CO)₃ → [C₅H₁₃O₂Si]Mo(cht)(CO)₂* + CO, where the inhibitor's group is in square brackets", "doubts": ["Some of these results are doubtful; see the notes after them."], "sort": "an attack at a lone pair of the inhibitor's O", "lengths_at_its_top_Å": {"Mo–C, parting": 2.81, "Mo–O, forming": 2.51}, "reaction_energy_with_the_by_product_in_the_gas_eV": {"r²SCAN+rVV10": 1.33, "rev-vdW-DF2": 1.46, "optB88-vdW": 1.2, "HSE06-D3(BJ)": 1.29, "ωB97M-V": 0.89, "spread": "0.57 eV (43%)"}, "desorption_barrier_of_the_by_product_eV": {"r²SCAN+rVV10": 0.17, "rev-vdW-DF2": 0.13, "optB88-vdW": 0.23, "HSE06-D3(BJ)": 0.13, "ωB97M-V": 0.19, "spread": "0.10 eV (59%)"}, "vibrations": "estimated", "log10_prefactor_per_second_at_250_C": 12.0, "notes_on_the_results": {"doubts": ["Its saddle wasn't followed down to the reactants and the products."]}}}}, "precursor_on_a_layer_with_one_molecule_missing": {"Mo(110)": {"note": "These take the layer as given, though r²SCAN+rVV10 doesn't show it to stay at 150 or 250 or 350 °C.", "cell": "1.54 nm², with 138 atoms in the slab and its layer, 2×2 k-points and a cutoff of 540 eV", "not_searched": ["No further reaction was searched, since in the learned potential the precursor reacts freely with the face itself."], "whole_molecule": {"held_by": "bonding of its C to the face's Mo", "shortest_distances_Å": {"its C to the face's Mo": 2.26}, "height_of_its_Mo_above_the_undisturbed_layer's_highest_heavy_atom_Å": -1.1, "bader_charge_of_the_bound_molecule_e": -1.66, "binding_energy_eV": {"r²SCAN+rVV10": -2.5, "rev-vdW-DF2": -2.06, "optB88-vdW": -2.02, "spread": "0.48 eV (19%)"}, "vibrations": "estimated", "desorption": {"log10_prefactor_per_second_at_250_C": 19.2, "log10_rate_constant_per_second": {"r²SCAN+rVV10": [-10.7, -4.9, -1.1], "rev-vdW-DF2": [-5.4, -0.7, 2.5], "optB88-vdW": [-5.0, -0.3, 2.8], "spread": [5.7, 4.6, 3.9]}}}, "fastest_reaction_by_r²SCAN+rVV10_at_250_C": {"equation": "Mo(cht)(CO)₃ → Mo(cht)(CO)₂* + CO*", "doubts": ["Some of these results are doubtful; see the notes after them."], "sort": "scission of its Mo–CO bond", "lengths_at_its_top_Å": {"Mo–C, parting": 2.92}, "reaction_energy_eV": {"r²SCAN+rVV10": -5.96, "rev-vdW-DF2": -5.34, "optB88-vdW": -5.2, "spread": "0.76 eV (13%)"}, "vibrations": "estimated", "notes_on_the_results": {"doubts": ["Its saddle wasn't followed down to the reactants and the products.", "The search moved inhibitors by up to 2.6 Å across the face, and the energies include that. No barrier to those moves was calculated, so the layer may block more than this shows."]}}, "other_reactions": [{"equation": "Mo(cht)(CO)₃ → its products* (Mo–C parted)", "doubts": ["Some of these results are doubtful; see the notes after them."], "r²SCAN+rVV10": {"reaction_energy_eV": -5.84}, "notes_on_the_results": {"doubts": ["No barrier was found.", "That nothing hinders its way from the gas is the learned potential's finding alone.", "The search moved inhibitors by up to 2.6 Å across the face, and the energies include that. No barrier to those moves was calculated, so the layer may block more than this shows."]}}]}, "SiO₂": {"note": "These take the layer as given, though r²SCAN+rVV10 doesn't show it to stay at 150 or 250 or 350 °C.", "whole_molecule": {"held_by": "no bond or hydrogen bond, going by distances", "shortest_distances_Å": {"its H to an inhibitor's H": 2.15}, "height_of_its_Mo_above_the_undisturbed_layer's_highest_heavy_atom_Å": 0.2, "bader_charge_of_the_bound_molecule_e": -0.02, "binding_energy_eV": {"r²SCAN+rVV10": -0.95, "rev-vdW-DF2": -0.87, "optB88-vdW": -1.23, "HSE06-D3(BJ)": -1.0, "ωB97M-V": -1.03, "spread": "0.36 eV (38%)"}, "vibrations": "estimated", "desorption": {"log10_prefactor_per_second_at_250_C": 17.9, "log10_rate_constant_per_second": {"r²SCAN+rVV10": [7.9, 9.9, 11.2], "rev-vdW-DF2": [8.9, 10.6, 11.8], "optB88-vdW": [4.6, 7.2, 8.9], "HSE06-D3(BJ)": [7.4, 9.4, 10.8], "ωB97M-V": [7.0, 10.5]}}}, "other_reactions": [{"equation": "O–H* + Mo(cht)(CO)₃ → O–Mo(CO)₃(cht·H)*", "doubts": ["Some of these results are doubtful; see the notes after them."], "r²SCAN+rVV10": {"reaction_energy_eV": -0.42}, "notes_on_the_results": {"doubts": ["At 250 °C its product mostly falls back.", "Its saddle wasn't followed down to the reactants and the products."]}}]}}, "comparison": {"about": "These are calculated steps on ideal slabs, and no forecast of whether or where a film grows, even where the methods agree. A rule that we built on such steps called 22 of 50 published cases of selective deposition rightly (44%), where always saying “no selectivity” gets 25. What follows comes from the same states as the rates above. The precursor's uptake is how often an empty site gains it for at least a second. Where the bound molecule stays that long, every collision is assumed to count, less any that a calculated saddle before that state turns back. Otherwise it's the collisions times the chance of its likeliest reaction that leaves its central atom there. It has a range where a product can fall back or carry that atom off, or where the whole molecule, if it ignored its neighbours, would fill most sites but leaves within a second, as the further step that uses that state up takes a second or no time. Where r²SCAN+rVV10 has a by-product leave within that second, its calculated exit is the further step, and gives no range. By our own criterion the inhibitor stays where a lone molecule takes the layer's form within 100 s at 100 Pa, and then can't return to the gas within a second. A form that loses an H to a metal, or an acidic one to a bare metallic nitride's N or a metal's adsorbed O (whose hop to the metal is assumed), stays instead unless it's over 0.2 eV uphill in free energy, with that H adsorbed or gone as H₂ at 0.1 Pa, and always where we lack the H's energy. The layer is then taken to be complete, unless heat removes one of its molecules, or takes one over the top of a scission on a metal (other than a β hydrogen's), within a second, which may only thin it, and the precursor then has no rate. Nor has it where a form that wouldn't last crosses such a top, or loses one of two fragments other than H, sooner than it returns to the gas. Otherwise, where no form stays the surface is taken to be clean, though a few molecules may still break there, and where only another form does, whose layer wasn't calculated, the precursor has no rate. A layer is full by our own cut-off on what a further molecule gains, and a missing molecule's site is as it was before the inhibitor came. Further bonds, cross-links and reactions of a molecule's leftover ligands are left out, and only a few sorts of loss were searched. A form that has given off a by-product is assumed not to return, though on a hydroxylated oxide it might, by taking a neighbouring OH's proton.", "the_inhibitor's_fate": {"Mo(110)": {"note": "These leave out a possible way of decomposing, which wasn't searched.", "r²SCAN+rVV10": ["thins or decomposes", "thins or decomposes", "thins or decomposes"], "rev-vdW-DF2": ["thins or decomposes", "thins or decomposes", "thins or decomposes"], "optB88-vdW": ["thins or decomposes", "thins or decomposes", "thins or decomposes"]}, "SiO₂": {"r²SCAN+rVV10": ["reacts too slowly to stay", "reacts too slowly to stay", "reacts too slowly to stay"], "rev-vdW-DF2": ["reacts too slowly to stay", "reacts too slowly to stay", "reacts too slowly to stay"], "optB88-vdW": ["reacts too slowly to stay", "stays", "stays"], "HSE06-D3(BJ)": ["reacts too slowly to stay", "reacts too slowly to stay", "reacts too slowly to stay"], "ωB97M-V": ["reacts too slowly to stay", "reacts too slowly to stay", "reacts too slowly to stay"]}}, "log10_of_the_precursor's_uptake_on_Mo(110)_over_that_on_SiO₂": {"without the inhibitor": {"r²SCAN+rVV10": [6.4, "5.8 to 8.5", "5.7 to 10.0"], "rev-vdW-DF2": ["5.8 to 7.6", "5.8 to 9.6", "5.7 to 11.0"], "optB88-vdW": ["0.0 to 3.7", "2.8 to 6.5", "3.2 to 8.3"], "spread": [6.4, 3.1, 2.7]}}, "at_250_C": {"the inhibitor": "By r²SCAN+rVV10, on Mo(110) the inhibitor thins or decomposes, and on SiO₂ it reacts too slowly to stay. On Mo(110) heat breaks up a better-held molecule of the layer in very roughly 10^-5 s (C₅H₁₃O₂Si* → C₃H₇* + C₂H₆O₂Si*, +0.3 eV), though its fragments may rejoin. What that leaves can differ from the calculated gap. On Mo(110) the layer is of what a lone molecule went on to become (Si(nPr)(OMe)₃ → SiC₅H₁₃O₂* + CH₂O* + ½ H₂) after scission of one of its C–H bonds, which might not happen in a crowd. On SiO₂ the inhibitor would react in about 10^3.2 s, so a longer dose or a slightly lower barrier would leave some of it. By optB88-vdW, on SiO₂ it stays.", "without the inhibitor": "By r²SCAN+rVV10, on Mo(110) the precursor binds by 5.9 eV and stays, and is assumed to be taken up at every collision, which is an upper limit, as any barrier on its way in is left out. On Mo(110) its bound state already has a bond far longer than in the gas, and so is partly reacted. On SiO₂ the precursor is taken up by reacting (O–H* + Mo(cht)(CO)₃ → O–Mo(CO)₃(cht·H)*), at about 10^-4 s⁻¹, or at about 10^-2 s⁻¹ if that product, which can fall back, is used up at once. On SiO₂ that reaction may have an easier way than the one that is given, so the rate may be too low. Its calculated uptake is at least tenfold faster on Mo(110) by all 3 methods."}}, "run_times": {"about": "Measured hours of all the calculations that this pair draws on, most of which other records share. A card is a GPU.", "programs": ["dft", "dft", "PET-MAD-S 1.6.0", "dft-python", "simple-dftd3 1.7"], "r²SCAN+rVV10": {"core_hours": 2530.96, "card_hours": 0.33}, "rev-vdW-DF2": {"core_hours": 243.9}, "optB88-vdW": {"core_hours": 199.39}, "HSE06-D3(BJ)": {"core_hours": 21.73, "card_hours": 0.17}, "ωB97M-V": {"core_hours": 103.78, "card_hours": 0.34}, "searches, and other runs": {"core_hours": 813.49, "card_hours": 0.26}}}